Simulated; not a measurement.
{"formula": "CsCr3S5", "space_group": "C2/m", "property": "magnetic ordering temperature, exchange couplings and magnons", "method": {"name": "r²SCAN fit to collinear orders' energies, with a classical Monte Carlo", "program": "The DFT code and UppASD 6.0.2", "known_error": "On insulators in our tests, it came within a quarter of the measured ordering temperature for 8 of 17, and was mostly too high."}, "notes": ["These values belong to the calculated collinear order, which may well not be the real one, and another order would have others.", "The couplings are from the energies of collinear orders, with the relaxed crystal held. 22 runs were made, in cells of up to 36 atoms. The k-meshes have 18 to 40 points.", "The Curie–Weiss temperature is much rougher than an ordering temperature, and can have the wrong sign where couplings compete.", "A coupling's neighbours are the number of such pairs that an atom of its first site has, on average.", "With the same couplings, quantum spins S would have mean-field and Curie–Weiss temperatures (S + 1)/S times as large as these classical ones.", "For Cr, Mn, Fe and Ni, r²SCAN's couplings are about 1.2 to 2.2 times too strong (judging by Alaei et al., arXiv:2504.15764). Classical spins order too low, which partly hides that in the temperature.", "An element's sites are numbered as they come in the structure.", "The remaining notes are on the crystal's structure and ground state.", "r²SCAN can choose the wrong magnetic order, or give one to a crystal that really has none."], "caution": "Some of these results are doubtful; see the notes after them.", "structure": {"cell": {"a": 19.909, "b": 3.558, "c": 12.259, "beta": 122.92}, "sites": [["Cs", "4i", 0.2465, 0, 0.3405], ["Cr", "2a", 0, 0, 0], ["Cr", "2c", 0, 0, 0.5], ["Cr", "4i", 0.336, 0, 0.1098], ["Cr", "4i", 0.4902, 0, 0.7369], ["S", "4i", 0.0783, 0, 0.8988], ["S", "4i", 0.0841, 0, 0.4098], ["S", "4i", 0.2409, 0, 0.8841], ["S", "4i", 0.4241, 0, 0.8496], ["S", "4i", 0.4256, 0, 0.349]], "relaxed_in": "r²SCAN", "starting_structure": "a calculated one from the Open Quantum Materials Database"}, "values": {"curie_temperature_K": null, "mean_field_temperature_K": 365, "curie_weiss_temperature_K": 103, "model_keeps_the_order": null, "magnon_bandwidth_meV": null, "mean_spins_with_what_they_induce_μB": {"Cr1": 3.0, "Cr2": 3.0, "Cr3": 3.0, "Cr4": 3.0}, "chief_couplings": [{"pair": "Cr3–Cr4", "distance_Å": 2.9, "neighbours": 1, "spins": "opposed", "J_meV": -35.8}, {"pair": "Cr3–Cr3", "distance_Å": 3.48, "neighbours": 2, "spins": "parallel", "J_meV": 17.2}, {"pair": "Cr3–Cr3", "distance_Å": 3.56, "neighbours": 2, "spins": "parallel", "J_meV": 19.3}, {"pair": "Cr2–Cr4", "distance_Å": 3.5, "neighbours": 4, "spins": "parallel", "J_meV": 5.4}, {"pair": "Cr4–Cr4", "distance_Å": 3.56, "neighbours": 2, "spins": "parallel", "J_meV": 12.2}, {"pair": "Cr4–Cr4", "distance_Å": 6.03, "neighbours": 1, "spins": "parallel", "J_meV": -5.5}, {"pair": "Cr1–Cr4", "distance_Å": 3.59, "neighbours": 4, "spins": "parallel", "J_meV": 9.2}, {"pair": "Cr1–Cr3", "distance_Å": 6.06, "neighbours": 2, "spins": "opposed", "J_meV": 2.9}, {"pair": "Cr1–Cr2", "distance_Å": 6.13, "neighbours": 2, "spins": "parallel", "J_meV": -2.4}]}, "ground_state": {"method": "r²SCAN", "program": "dft", "energy_above_hull_meV_per_atom": 0, "magnetic_order": "ferrimagnetic"}, "notes_on_the_results": {"notes": ["They are fitted to E = −Σ J e·e over pairs of unit vectors, so a positive J favours parallel spins. There are 16 couplings, out to 6.2 Å, which take in those of longer bonds. Of the couplings, 7 are too small to tell from none, and taken as none. The fit has no separate term for 3 bonds within that reach, the shortest at 6.12 Å, so their couplings are either missing or taken in by others. The model lacks a coupling between spins two steps apart along a row of neighbours, at 7.1 Å, which no order in a merely doubled cell can show. The fit misses the energies by 0.84 meV per spin, where those energies span 58 meV per spin. With only 8 of the couplings it misses by 1.4, so the others may be standing in for something else, and the results are rough.", "All of one atom's couplings add up to: Cr1 +26.3, Cr2 +16.9, Cr3 +106, Cr4 +83.9 meV. In such a sum each counts as positive where it favours this order. In the model, parallel spins lie 22 meV per spin above this order, with the structure held.", "Cooled in UppASD, the model ends in a spiral or canted state, 0.13 meV per spin below this order. That gain is 0.4% of the cooled state's energy. In that state the Cr2–Cr4 pairs at 3.50 Å that are parallel in this order have a mean cosine of +0.74, and the Cr4–Cr4 pairs at 6.03 Å that are parallel in this order have a mean cosine of +0.08. The gain is under twice what the fit misses its own energies by, so it doesn't show which state is really lower.", "In a classical Monte Carlo (UppASD) the cooled state orders at 148 K, against 365 K in mean field. Since that state isn't the collinear order that was calculated, only the mean-field figure, which is nearly the same for both, is given as a value. In a ferrimagnet the Curie–Weiss temperature describes only the susceptibility far above the transition, and says little about the transition itself.", "The remaining notes are on the crystal's structure and ground state.", "Without a U, the gap in r²SCAN of a compound with moments on an open d shell can be several times too narrow."]}, "run_times": {"this_property": ["r²SCAN single point, 22 runs (spin-polarised): from 10 s (18 atoms, 40 k-points) to 41 s (36 atoms, 18 k-points) on 16 vCPUs (Intel Xeon), summing to 8.0 min.", "UppASD, classical Heisenberg Monte Carlo temperature scan with the model's ground state (6 spins and 21 couplings per cell, supercells of some thousands of spins): 38 s on 16 vCPUs (AMD EPYC).", "Together these used 2.3 vCPU-hours."]}}